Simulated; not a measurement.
{"formula": "Rb5IrO6", "space_group": "C2/m", "property": "magnetocrystalline anisotropy and orbital moments", "method": {"name": "r²SCAN with spin–orbit coupling, by second variation with a local stand-in for r²SCAN's exchange–correlation kernel in the spins' response", "program": "dft", "known_error": "On 20 ferromagnetic metals in our tests, given their measured structures and orders, it had the measured easy direction for 15 and the anisotropy constant within a factor of two for 10, but another order can reverse its sign."}, "notes": ["These values belong to the calculated collinear order, which may well not be the real one, and another order would have others.", "The finest k-mesh has 1,440 points, with 130 empty bands and a smearing of 0.1 eV.", "An element's sites are numbered as they come in the structure.", "The remaining notes are on the crystal's structure and ground state.", "Without a U, r²SCAN can turn an insulating oxide or halide with moments into a metal.", "The magnetic orders were compared without spin–orbit coupling, which is strong on Ir, and can change which is lowest.", "r²SCAN can give a metal moments that are too large, or that the real one lacks, and can choose the wrong order."], "caution": "The crystal's structure or ground state is in some doubt; see the notes after the results.", "structure": {"cell": {"a": 6.658, "b": 11.366, "c": 6.439, "beta": 111.05}, "sites": [["Rb", "2a", 0, 0, 0], ["Rb", "4g", 0, 0.333, 0], ["Rb", "4h", 0, 0.1668, 0.5], ["Ir", "2d", 0, 0.5, 0.5], ["O", "4i", 0.326, 0, 0.6844], ["O", "8j", 0.1814, 0.3807, 0.6863]], "relaxed_in": "r²SCAN", "starting_structure": "a calculated one from the Alexandria database"}, "values": {"anisotropy_constant_MJ_per_m3": null}, "ground_state": {"method": "r²SCAN", "program": "dft", "energy_above_hull_meV_per_atom": 1, "magnetic_order": "ferromagnetic", "kind_of_order_is_decided_in_this_method": false}, "notes_on_the_results": {"notes": ["None of the figures below is given as a value, since it is an oxide or a halide that comes out as a metal, which is often false and then spoils the anisotropy.", "Spin–orbit coupling is added to the collinear state by second variation. In r²SCAN the spin moments within atomic spheres are Ir 0.78, O1 0.17, O2 0.10 μB. The net spin moment gives μ₀M = 0.10 T.", "The easiest direction comes out as b. Spins along [0.92 0 1] cost 0.95 meV per magnetic atom more, and along [1 0 −0.93], the hardest, 13.91. The barrier between the first two is K = 0.67 MJ/m³, to within about 0.04 from the k-points and their smearing.", "Orbital moments within atomic spheres, in second variation, with the spins along b and then along [0.92 0 1], and positive where parallel to the atom's spin: Ir −0.285 and −0.285; O1 0.015 and 0.015; O2 −0.030 and −0.031 μB.", "The remaining notes are on the crystal's structure and ground state.", "The magnetic order is undecided, since the lowest states are too close to rank with confidence.", "Spin–orbit coupling takes the ground state's density of states at the Fermi level from 0.59 to 0.40 per eV per atom. So large a change may come from a sharp peak, and is then unreliable."]}, "run_times": {"this_property": ["r²SCAN single point with force-theorem magnetic anisotropy, 2 runs (12 atoms, 180 k-points, spin-polarised): 57 s and 1.7 min (1,440-point k-mesh for the non-self-consistent bands) on 16 vCPUs.", "pymatgen, Ewald sums of magnetic dipoles: 2 s on 4 vCPUs (Intel Xeon).", "Together these used 43 vCPU-minutes."]}}